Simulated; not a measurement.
{"formula": "C18H12N6", "space_group": "P-1", "property": "relaxed structure and formation energy", "method": {"name": "r²SCAN+rVV10", "program": "dft", "known_error": "On molecular and organic crystals with hydrogen in our tests, none with a Hubbard U, it put 14 formation energies 0.1 eV per atom below their measured enthalpies, and made volumes 5% too small, on average. Its competing phases and elements may have used any of our builds. Put on one zero, their energies agreed within 0.13 meV per atom in nine of ten, but about one magnetic run in fifty ended in another state."}, "notes": ["The hull is built from a list of measured and predicted phases of these elements, in the same method. Most of those were relaxed by a learned potential and then loosely by DFT, which in a few left the potential's cell as it was.", "The formation energy leaves out zero-point energy, which matters with so much hydrogen.", "The cohesive energy is relative to free atoms, and not to free molecules.", "An organic compound can lie far above the hull and still keep, since its bonds change only over high barriers.", "The groups are judged by their atoms' distances, and leave out bonds to metals.", "A label such as C1 counts that element's sites, in the structure's order.", "The formation energy is relative to graphite, H₂ molecules and N₂ molecules.", "In a crystal of molecules, the gap in r²SCAN+rVV10 was typically 35 to 45% narrower than by G₀W₀ in our tests."], "structure": {"cell": {"a": 7.236, "b": 10.555, "c": 10.737, "alpha": 110.93, "beta": 102.09, "gamma": 108.44}, "sites": [["C", "2i", 0.0195, 0.3086, 0.2749], ["C", "2i", 0.0164, 0.3148, 0.4056], ["C", "2i", 0.0496, 0.3094, 0.7935], ["C", "2i", 0.0615, 0.8311, 0.8428], ["C", "2i", 0.0723, 0.8188, 0.5864], ["C", "2i", 0.0766, 0.8151, 0.4476], ["C", "2i", 0.1439, 0.958, 0.8233], ["C", "2i", 0.1871, 0.932, 0.3204], ["C", "2i", 0.188, 0.447, 0.9298], ["C", "2i", 0.2758, 0.4343, 0.0509], ["C", "2i", 0.3239, 0.0683, 0.3174], ["C", "2i", 0.3472, 0.7028, 0.0513], ["C", "2i", 0.413, 0.5646, 0.175], ["C", "2i", 0.4163, 0.206, 0.4401], ["C", "2i", 0.4499, 0.7023, 0.1761], ["C", "2i", 0.4304, 0.6823, 0.693], ["C", "2i", 0.46, 0.6673, 0.5658], ["C", "2i", 0.4734, 0.1748, 0.1913], ["H", "2i", 0.0778, 0.4101, 0.2632], ["H", "2i", 0.0775, 0.4203, 0.5011], ["H", "2i", 0.0662, 0.8436, 0.9484], ["H", "2i", 0.2039, 0.0692, 0.9121], ["H", "2i", 0.2402, 0.3245, 0.0456], ["H", "2i", 0.3324, 0.5886, 0.7046], ["H", "2i", 0.3641, 0.8092, 0.0522], ["H", "2i", 0.3876, 0.2106, 0.536], ["H", "2i", 0.3874, 0.5587, 0.4722], ["H", "2i", 0.4917, 0.5579, 0.2686], ["H", "2i", 0.4432, 0.1914, 0.731], ["H", "2i", 0.4984, 0.1586, 0.0918], ["N", "2i", 0.0462, 0.3148, 0.6706], ["N", "2i", 0.0602, 0.8117, 0.1957], ["N", "2i", 0.1528, 0.9539, 0.6995], ["N", "2i", 0.2001, 0.9403, 0.4491], ["N", "2i", 0.2233, 0.5791, 0.9291], ["N", "2i", 0.3516, 0.0524, 0.1942]], "relaxed_in": "r²SCAN+rVV10", "before_relaxation": {"source": "a measured one from the Crystallography Open Database", "space_group": "P-1", "cell": {"a": 7.638, "b": 10.818, "c": 10.885, "alpha": 110.9, "beta": 100.76, "gamma": 110.45}, "sites": [["C", "2i", 0.0072, 0.3093, 0.2809], ["C", "2i", 0.008, 0.3156, 0.4098], ["C", "2i", 0.0514, 0.3072, 0.7929], ["C", "2i", 0.0652, 0.8256, 0.8355], ["C", "2i", 0.0694, 0.8164, 0.5825], ["C", "2i", 0.0706, 0.8137, 0.4442], ["C", "2i", 0.1369, 0.9516, 0.8182], ["C", "2i", 0.1834, 0.9315, 0.3202], ["C", "2i", 0.1873, 0.4435, 0.9282], ["C", "2i", 0.2715, 0.431, 0.0452], ["C", "2i", 0.3206, 0.0685, 0.3177], ["C", "2i", 0.3426, 0.6964, 0.0508], ["C", "2i", 0.4011, 0.5595, 0.1674], ["C", "2i", 0.4119, 0.2027, 0.4372], ["C", "2i", 0.4363, 0.695, 0.171], ["C", "2i", 0.4366, 0.6858, 0.6926], ["C", "2i", 0.4651, 0.6725, 0.5695], ["C", "2i", 0.4674, 0.1752, 0.1939], ["H", "2i", 0.0557, 0.3965, 0.2726], ["H", "2i", 0.0593, 0.4063, 0.4894], ["H", "2i", 0.0656, 0.8314, 0.9228], ["H", "2i", 0.1837, 0.0428, 0.8963], ["H", "2i", 0.2412, 0.3383, 0.0414], ["H", "2i", 0.3548, 0.6035, 0.6996], ["H", "2i", 0.3641, 0.788, 0.0545], ["H", "2i", 0.3916, 0.2095, 0.5206], ["H", "2i", 0.4024, 0.5803, 0.4904], ["H", "2i", 0.4639, 0.5547, 0.2462], ["H", "2i", 0.4789, 0.2169, 0.7475], ["H", "2i", 0.4881, 0.166, 0.1102], ["N", "2i", 0.0518, 0.3136, 0.6722], ["N", "2i", 0.0604, 0.8128, 0.1969], ["N", "2i", 0.1437, 0.9512, 0.6947], ["N", "2i", 0.1948, 0.939, 0.4469], ["N", "2i", 0.2225, 0.5744, 0.9288], ["N", "2i", 0.3463, 0.0523, 0.1958]]}}, "values": {"formation_energy_eV_per_atom": 0.064, "energy_above_hull_meV_per_atom": 233, "cohesive_energy_eV_per_atom": 5.37, "band_gap_eV": 2.92, "gap_is_direct": false, "least_direct_gap_eV": 2.97, "density_g_per_cm3": 1.53, "volume_Å3_per_atom": 9.4, "magnetic_order": "none", "covalent_groups_of_non_metals_per_formula_unit": {"C18H12N6": 1}, "dimensions_of_bonding": 0, "is_polar": false, "nearest_neighbours_Å": {"C–H": 1.08, "C–N": 1.33}, "neighbours": {"C1, C2, C4, C10, C13, C14, C15, C16 and C17": "1 H at 1.08 to 1.09 Å and 2 C at 1.39 Å (C–C–C 118 to 119°)", "C3, C6 and C8": "2 N at 1.33 to 1.34 Å (125° apart) and 1 C at 1.48 Å", "C5, C9 and C11": "1 N at 1.34 Å and 2 C at 1.39 to 1.48 Å", "C7, C12 and C18": "1 H at 1.08 to 1.09 Å, 1 N at 1.33 Å and 1 C at 1.39 Å (N–C–C 124°)", "H1, H2, H3, H4, H5, H6, H7, H8, H9, H10, H11 and H12": "1 C at 1.08 to 1.09 Å", "N1, N2, N3, N4, N5 and N6": "2 C at 1.33 to 1.34 Å (115 to 117° apart)"}, "lowest_mixture_of_other_formulas": [{"formula": "C", "share_of_atoms": 0.458}, {"formula": "NH3", "space_group": "P2_13", "share_of_atoms": 0.333, "formation_energy_eV_per_atom": -0.365, "structure_is_from": "the Materials Project"}, {"formula": "C3H6N6", "space_group": "P2_1/c", "share_of_atoms": 0.208, "formation_energy_eV_per_atom": -0.23}], "energy_above_that_mixture_meV_per_atom": 233}, "measured": ["Measured at an unlisted temperature: a = 7.638 Å, b = 10.818 Å, c = 10.885 Å, α = 110.90°, β = 100.76° and γ = 110.45° (Drew et al., Acta Crystallographica C, 1998; COD 2007412). The relaxed volume is 8.0% smaller. In the measured cell, the relaxed fractional coordinates put every atom but H within 0.13 Å of its measured place, and every H within 0.28 Å. A measured place of H is often rough, above all where it was found with X-rays, which hardly see H and put it too near the atom that it is bonded to."], "notes_on_the_results": {"notes": ["DFT reaches this structure both by itself and after a learned potential has taken the relaxation's first steps. No distortion of lower symmetry was looked for, except any that an order of spins or orbitals brings, so the crystal may be unstable against one.", "Its volume ends 8% smaller than in the measured structure from which it began. The calculation leaves out thermal and zero-point expansion.", "The strongest bonds, judged by their lengths, form separate C₁₈H₁₂N₆ groups, and the shortest contact between those is H–H at 2.07 Å. Between atoms other than H it is C–N at 3.06 Å.", "Another structure of this formula, in space group P2_1/c, made of separate C₆H₄N₂ molecules, lies 188 meV per atom above the crystal.", "No moments survive from a start with parallel spins.", "The band gap is indirect, from a point near k = (−0.38, 0.34, 0.29) to Γ. The least direct gap lies at Γ. Here k is in the reciprocal axes of the conventional cell."]}, "run_times": {"relaxation_and_ground_state": ["The learned potential PET-MAD, first guess at the structure, which DFT may not use (72 atoms): 84 s on 4 vCPUs (AMD EPYC).", "r²SCAN+rVV10 single point, 2 runs (72 atoms, spin-polarised): 11 s (12 k-points) and 18 s (18 k-points) on 16 vCPUs (AMD EPYC).", "r²SCAN+rVV10 relaxation, 5 runs (72 atoms): from 10 s (12 k-points, 2 steps) to 46 s (72 k-points, 2 steps) on 16 vCPUs, summing to 2.1 min.", "r²SCAN+rVV10 single point with band energies, 3 runs (72 atoms, 24 k-points): from 13 s (bands at 22 k-points) to 34 s (bands at 15 k-points) on 16 vCPUs, summing to 69 s.", "Together these used 66 vCPU-minutes."]}}